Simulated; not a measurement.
{"formula": "Sr2Pt7", "space_group": "R-3m", "property": "relaxed structure and formation energy", "method": {"name": "r²SCAN", "program": "our DFT code", "known_error": "On alloys and other crystals with few anions or none in our tests, it missed measured formation enthalpies by 0.05 eV per atom and volumes by 1.5% on average. Its competing phases and elements may have used any of our builds. Put on one zero, their energies agreed within 0.13 meV per atom in nine of ten, but about one magnetic run in fifty ended in another state."}, "notes": ["A learned potential took the relaxation's first steps, and DFT finished it. No distortion of lower symmetry was looked for, except any that an order of spins or orbitals brings, so the crystal may be unstable against one.", "The values with spin–orbit coupling rest on a further run, with no atom moved. All the others leave it out. In our tests on six compounds, our DFT code and VASP differed by 0.01 eV per atom on average in the coupling's effect on the formation energy.", "The hull is built from a list of measured and predicted phases of these elements, in the same method. Most of those were relaxed by a learned potential and then loosely by DFT, which in a few left the potential's cell as it was.", "In our tests the cohesive energies of 22 transition metals missed by 0.4 eV per atom on average, and a compound carries its elements' errors in proportion.", "The states at the Fermi level are averaged over about 0.1 eV.", "A label such as Sr1 counts that element's sites, in the structure's order.", "The formation energy is relative to fcc Sr (ferromagnetic in r²SCAN, unlike the real metal; the moments lower that metal by about 8 meV per Sr atom) and fcc Pt.", "Our list of phases has no other structure of this formula, so none was compared."], "structure": {"cell": {"a": 5.478, "c": 39.66}, "sites": [["Sr", "6c", 0, 0, 0.3513], ["Sr", "6c", 0, 0, 0.4487], ["Pt", "3a", 0, 0, 0], ["Pt", "6c", 0, 0, 0.1124], ["Pt", "6c", 0, 0, 0.2222], ["Pt", "9d", 0.5, 0, 0.5], ["Pt", "18h", 0.166, 0.834, 0.7231]], "relaxed_in": "r²SCAN", "before_relaxation": {"source": "a calculated one from the Alexandria database", "space_group": "R-3m", "cell": {"a": 5.531, "c": 39.892}, "sites": [["Sr", "6c", 0, 0, 0.3514], ["Sr", "6c", 0, 0, 0.4488], ["Pt", "3a", 0, 0, 0], ["Pt", "6c", 0, 0, 0.1123], ["Pt", "6c", 0, 0, 0.2221], ["Pt", "9d", 0.5, 0, 0.5], ["Pt", "18h", 0.1658, 0.8342, 0.7231]]}}, "values": {"formation_energy_eV_per_atom": -0.726, "energy_above_hull_meV_per_atom": 0, "cohesive_energy_eV_per_atom": 5.54, "band_gap_eV": 0.0, "states_at_fermi_level_per_eV_per_atom": 0.45, "unenhanced_sommerfeld_coefficient_mJ_per_K2_per_mol_of_atoms": 1.07, "density_g_per_cm3": 14.9, "volume_Å3_per_atom": 19.08, "magnetic_order": "none", "formation_energy_with_spin_orbit_eV_per_atom": -0.692, "band_gap_with_spin_orbit_eV": 0.0, "states_at_fermi_level_with_spin_orbit_per_eV_per_atom": 0.45, "dimensions_of_bonding": 3, "is_polar": false, "nearest_neighbours_Å": {"Pt–Pt": 2.67, "Sr–Pt": 3.14}, "neighbours": {"Sr1": "12 Pt (6 at 3.14, 3 at 3.24 and 3 at 3.35 Å) and 4 Sr (3 at 3.47 and 1 at 3.87 Å)", "Sr2": "18 Pt at 3.16 to 3.60 Å and 2 Sr at 3.87 and 4.07 Å", "Pt1": "6 Pt at 2.75 Å and 6 Sr at 3.24 Å [icosahedron]", "Pt2 and Pt3": "9 Pt (6 at 2.67 to 2.73 and 3 at 3.16 Å) and 3 Sr at 3.16 to 3.17 Å", "Pt4": "8 Pt (2 at 2.67, 2 at 2.71 and 4 at 2.74 Å) and 4 Sr at 3.41 Å [icosahedron]", "Pt5": "7 Pt (1 at 2.68, 3 at 2.73 and 3 at 2.75 Å) and 5 Sr (2 at 3.14, 1 at 3.35 and 2 at 3.60 Å) [icosahedron]"}, "lowest_mixture_of_other_formulas": [{"formula": "Sr5Pt19", "space_group": "R-3m", "share_of_atoms": 0.667, "formation_energy_eV_per_atom": -0.693, "structure_is_by_analogy": true}, {"formula": "SrPt3", "space_group": "R-3m", "share_of_atoms": 0.333, "formation_energy_eV_per_atom": -0.782, "structure_is_from": "OQMD"}], "energy_above_that_mixture_meV_per_atom": -3}, "notes_on_the_results": {"notes": ["The relaxed crystal is itself among the listed phases, one from Alexandria.", "No lower state came from starting with parallel spins."]}, "run_times": {"relaxation_and_ground_state": ["The learned potential PET-MAD, first guess at the structure, which DFT may not use (18 atoms): 11 s on 4 vCPUs (AMD EPYC).", "Our DFT code, r²SCAN single point, 3 runs (18 atoms): from 13 s (100 k-points, light settings) to 33 s (100 k-points, spin-polarised, light settings) on 4 vCPUs (Intel Xeon), summing to 76 s.", "Our DFT code, r²SCAN single point, 2 runs (18 atoms): 11 s (100 k-points, spin-polarised, light settings) and 19 s (338 k-points) on 16 vCPUs (AMD EPYC).", "Our DFT code, r²SCAN relaxation (18 atoms, 121 k-points, 4 steps): 9 s on 16 vCPUs (AMD EPYC).", "Our DFT code, r²SCAN single point with band energies (18 atoms, 147 k-points, bands at 94 k-points): 23 s on 16 vCPUs (AMD EPYC).", "Our DFT code, r²SCAN single point with density of states (18 atoms, 64 k-points, 512-point k-mesh for the density of states): 9 s on 16 vCPUs (AMD EPYC).", "Our DFT code, r²SCAN+SOC single point with density of states (18 atoms, 64 k-points, 512-point k-mesh for the density of states): 4 s on one H100 GPU.", "Together these used 25 vCPU-minutes and 4 s of an H100."]}}